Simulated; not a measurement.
{"formula": "CoS2", "space_group": "C2/m", "property": "magnetic ground state among collinear orders", "method": {"name": "r²SCAN", "program": "dft", "known_error": "On metals of V to Ni other than oxides and halides in our tests, it told rightly whether a magnet has a net moment or is an antiferromagnet in 82 of 96, made strong magnets' net moments 14% too large on average, and gave moments to 13 of 22 that have no magnetic order. Its competing phases and elements may have used any of our builds. Put on one zero, their energies agreed within 0.13 meV per atom in nine of ten, but about one magnetic run in fifty ended in another state."}, "notes": ["The moments are spins alone, and a site's is that within a sphere whose radius is about 0.4 of its atom's shortest bond.", "A label such as Co1 counts that element's sites, in the structure's order.", "Plain r²SCAN's moments in the antiferromagnetic metals that we tested were about right where the measured ones are large, but 1 to 2 μB too high where those are about 2 μB or less. Plain r²SCAN also gives moments, small or large, to many metals that have no magnetic order.", "Without a U, r²SCAN can turn an insulating sulfide or selenide with moments into a metal, as r²SCAN did GaV₄S₈ in our tests, though most such metals had no gap in HSE06 either."], "caution": "Some of these results are doubtful; see the notes after them.", "structure": {"cell": {"a": 16.799, "b": 3.358, "c": 4.553, "beta": 90.03}, "sites": [["Co", "2a", 0, 0, 0], ["Co", "4i", 0.3414, 0, 0.4745], ["S", "4i", 0.1213, 0, 0.809], ["S", "4i", 0.2147, 0, 0.2692], ["S", "4i", 0.4595, 0, 0.6911]], "relaxed_in": "r²SCAN", "starting_structure": "a calculated one from the Alexandria database"}, "values": {"magnetic_order": "antiferromagnetic", "kind_of_order_is_decided_in_this_method": false, "net_moment_μB_per_formula_unit": 0.0, "site_moments_μB": {"Co1": [0.59, -0.59], "Co2": [0.04, -0.04]}, "list_of_orders": [{"order": "the ground state's order (spins opposed in none of the Co1–Co1 pairs at 3.36 Å, none at 4.55 Å and all at 8.57 Å)", "energy_meV_per_magnetic_atom": -1.4}, {"order": "parallel spins", "energy_meV_per_magnetic_atom": 0}, {"order": "spins opposed in all of the Co1–Co1 pairs at 3.36 Å, all at 4.55 Å and half at 8.57 Å", "energy_meV_per_magnetic_atom": 4.7}, {"order": "spins opposed in none of the Co1–Co1 pairs at 3.36 Å, all at 4.55 Å and none at 8.57 Å", "energy_meV_per_magnetic_atom": 21}]}, "measured": ["Measured on CoS2 (Pa-3): saturation moment per atom 0.28 μB (ground state).", "Measured on CoS2 (Pa-3): saturation moment per atom 0.28 μB (bulk, printed per Co atom)."], "ground_state": {"method": "r²SCAN", "program": "dft", "energy_above_hull_meV_per_atom": 50}, "notes_on_the_results": {"notes": ["By their coarse meshes of k-points, the list's energies can be several meV off.", "The crystal lies 50 meV per atom above another structure of this formula, a measured one (COD 9007682) in space group Pa-3.", "The magnetic order is undecided, since the lowest states are too close to rank with confidence. The values are for one of them. Spins are parallel out to 8.11 Å, and opposed in all of the Co1–Co1 pairs at 8.57 Å and in none at 9.11 Å. The spins form alternating (100) layers, 8.4 Å apart.", "This is the lowest state found from 19 collinear starts. The list's distances and energies, per magnetic atom, are from rougher runs with fewer k-points, on the structure relaxed from parallel spins. With the full k-points, and relaxed only where that promised a gain, this state lies 3.7 meV per magnetic atom below parallel spins. Relaxing this order promised next to no gain, so its structure is the one to which the parallel start relaxed. The list leaves out further states, from +22 up. The atoms that count as magnetic here are 1/3 of the Co."]}}